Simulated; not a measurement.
{"formula": "C6H8CdN10O4", "space_group": "C2/c", "property": "one free layer's structure and bands, and the energy to peel it off the crystal", "method": {"name": "r²SCAN+rVV10, with HSE06 for the gap that is marked so", "program": "dft", "known_error": "In our tests its exfoliation energies lay within the wide scatter of measurements for three crystals and 35% under the one measurement for a fourth, the gaps of 11 monolayers were on average a fifth narrower than tunnelling spectra give on a substrate (which itself narrows them), and the ionisation energies of three dichalcogenides were within 0.15 eV of the usual values on a substrate, so that with the narrow gaps their affinities came out 0.4 to 0.6 eV too large, while wide-gap BN's ionisation energy was 1.5 eV too small. Those tests were all without HSE06."}, "notes": ["Energies are for each Å² that the layer has in the crystal.", "The layers touch through hydrogen atoms and may be held by hydrogen bonds, which hold none of the crystals in our tests.", "Here k is in the reciprocal vectors of the layer's cell.", "The layer's values leave out spin–orbit coupling.", "The shortest contact between the crystal's layers is O–H.", "The layer was relaxed with about 14 Å of vacuum between its images, keeping its symmetry, and wasn't tested for distortions or unstable vibrations.", "The space group and the ground state are the bulk crystal's, as are the sizes of the errors in the later notes, though their warnings about the method hold for the layer too.", "The remaining notes are on the crystal's structure and ground state.", "The gap in r²SCAN+rVV10 is typically 20 to 30% too narrow, by our tests."], "caution": "Some of these results are doubtful; see the notes after them.", "structure": {"free_layer": {"layer_group_in_its_standard_setting": "c211", "cell": {"a": 8.311, "b": 8.311, "gamma": 115.22}, "columns": ["element", "x", "y", "height_Å"], "atoms": [["Cd", 0.7397, 0.7397, 0.0], ["C", 0.349, 0.7312, -2.702], ["C", 0.4817, 0.7206, -1.692], ["C", 0.0795, 0.6842, -1.324], ["C", 0.6842, 0.0795, 1.324], ["C", 0.7206, 0.4817, 1.692], ["C", 0.7312, 0.349, 2.702], ["O", 0.6215, 0.7197, -2.137], ["O", 0.4426, 0.7124, -0.464], ["O", 0.7124, 0.4426, 0.464], ["O", 0.7197, 0.6215, 2.137], ["N", 0.2353, 0.9511, -2.156], ["N", 0.2202, 0.7815, -2.093], ["N", 0.1057, 0.9539, -1.489], ["N", 0.0223, 0.5097, -1.068], ["N", 0.006, 0.7916, -0.947], ["N", 0.7916, 0.006, 0.947], ["N", 0.5097, 0.0223, 1.068], ["N", 0.9539, 0.1057, 1.489], ["N", 0.7815, 0.2202, 2.093], ["N", 0.9511, 0.2353, 2.156], ["H", 0.4189, 0.8288, -3.469], ["H", 0.2799, 0.6015, -3.182], ["H", 0.1169, 0.4662, -0.905], ["H", 0.9131, 0.457, -0.467], ["H", 0.457, 0.9131, 0.467], ["H", 0.4662, 0.1169, 0.905], ["H", 0.6015, 0.2799, 3.182], ["H", 0.8288, 0.4189, 3.469]], "relaxed_in": "r²SCAN+rVV10"}, "bulk_crystal": {"cell": {"a": 13.602, "b": 10.466, "c": 8.643, "beta": 106.54}, "sites": [["Cd", "4e", 0, 0.2, 0.25], ["C", "8f", 0.0915, 0.3569, 0.0759], ["C", "8f", 0.1335, 0.4167, 0.9479], ["C", "8f", 0.2283, 0.0688, 0.4085], ["O", "8f", 0.0006, 0.3145, 0.0257], ["O", "8f", 0.1446, 0.3499, 0.2196], ["N", "8f", 0.1002, 0.0487, 0.9246], ["N", "8f", 0.1257, 0.0639, 0.3678], ["N", "8f", 0.1804, 0.1112, 0.9969], ["N", "8f", 0.2137, 0.34, 0.6267], ["N", "8f", 0.2373, 0.4608, 0.0093], ["H", "8f", 0.085, 0.4963, 0.89], ["H", "8f", 0.1314, 0.3448, 0.856], ["H", "8f", 0.1367, 0.3381, 0.5746], ["H", "8f", 0.2501, 0.2612, 0.6845]], "relaxed_in": "r²SCAN+rVV10", "starting_structure": "a measured one from the Crystallography Open Database"}}, "values": {"exfoliation_energy_meV_per_Å2": null, "layer_band_gap_eV": null, "layer_spacing_in_the_crystal_Å": 4.14, "shortest_contact_between_layers_Å": 1.84}, "ground_state": {"method": "r²SCAN+rVV10", "program": "dft", "energy_above_hull_meV_per_atom": 219, "magnetic_order": "none"}, "notes_on_the_results": {"notes": ["The state of the free layer is in doubt, since its cell was still changing at our limit on its steps. So the relaxed layer's figures are unreliable, and none is given as a value. Its structure is given as its runs left it.", "The layer changes its shape when it's freed, with atoms moving by up to 0.6 Å.", "The layer's gap comes out indirect, with its valence top at k = (0.5, −0.5) and its conduction bottom at Γ, but by under 0.1 eV, too little for the method to settle.", "In HSE06, by the DFT code, at the same positions and without spin–orbit coupling, the layer's gap is 6.02 eV, direct or nearly so. The crystal's gap in HSE06 is 5.72 eV."]}, "run_times": {"this_property": ["r²SCAN+rVV10 single point, 10 runs: from 10 s to 20 s (both of those: 58 atoms, 36 k-points) on 16 vCPUs (AMD EPYC), summing to 2.6 min.", "r²SCAN+rVV10 relaxation in a fixed cell, 12 runs: from 17 s (29 atoms, 9 k-points, cell with vacuum, 11 steps) to 46 s (58 atoms, 36 k-points, 10 steps) on 16 vCPUs (AMD EPYC), summing to 6.1 min.", "r²SCAN+rVV10 single point with band energies, 2 runs (29 atoms, 9 k-points, cell with vacuum): 22 s (bands at 20 k-points) and 36 s (bands at 39 k-points) on 16 vCPUs (AMD EPYC).", "HSE06 single point (29 atoms, 4 k-points, cell with vacuum): 10 s on 32 vCPUs (AMD EPYC).", "HSE06 single point with band energies (58 atoms, 9 k-points, bands at 4 k-points): 31 s on 16 vCPUs (AMD EPYC).", "Together these used 2.8 vCPU-hours."]}}